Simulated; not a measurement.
{"material": "amorphous SiO₂/largely crystalline HfO₂ with an oxide layer of 75% Y and 25% Nb", "family": "dipole layers between amorphous silica and largely crystalline hafnia", "design": {"dopant": "Nb", "codopant": "Y", "share": 75}, "added_cations_1e14_per_cm2": {"Nb": 1.81, "Y": 5.44}, "method": "Learned potentials made this structure. NEP89 quenched the two films, and PET-MAD relaxed them, and then, with every mass set to 25 u, melted the middle of the stack at 5000 K, held it at 3200 K for 4.5 ps, cooled it to 1400 K in 9 ps and then to 100 K, and relaxed it. r²SCAN at 500 eV (PAW, Γ point, dipole correction) then relaxed it for up to 12 steps, towards 0.12 eV/Å. Atoms tagged 0 stayed where the potentials put them, and those tagged 2 moved as one body. The undoped stacks' and crystalline oxides' values were calculated beforehand in the DFT code, with the same PAW files. A threshold shift is the vacuum step of a blank, which is the same stack with a layer of HfO₂, less this stack's.", "check_against_measurements": "This method missed its check: for six elements, differences between mean shifts were 0.32 V off, where 0.25 was allowed and predicting no change gives 0.44. That supports a large change's direction, and not its size. The other quantities are unchecked. No measured shift was compared for Nb. Measured with Y alone, in other stacks: −0.14 V for 0.1 nm of its oxide, and −0.22 V for 0.7 nm (Zheng et al., IEEE Transactions on Electron Devices, 2022).", "limits": "There is no silicon channel, gate metal or fixed charge, and the layer was put at the interface by hand. The potentials have no explicit long-range electrostatics. PET-MAD's energies favour large dipoles more than r²SCAN's do, so it probably exaggerates differences between layers. The slab's free faces can set its gap. The melt's height is fixed by an assumed volume for each oxide, which the added thickness mostly repeats.", "note": "This is one small glass. Its step scatters from glass to glass by 0.6 to 1.2 V, depending on the layer, so only the mean of many is a prediction. A state's shares are as the DFT code divides it among the atoms, and another division would give other shares.", "zero_of_the_shifts": "The blank only adds HfO₂ to HfO₂, which should shift nothing, yet its vacuum step lies 0.26 ± 0.05 V from that of the stack with no layer, for an unknown cause. So the zero of these shifts is unsure by about that much, and those from the blank were mostly more negative than the measured ones.", "threshold_shift_of_all_cells_V": {"mean": -0.374, "standard_error": 0.071, "cells": 128, "mean_from_the_stack_with_no_layer": -0.109}, "r2SCAN": {"vacuum_step_hafnia_less_silica_eV": -2.05, "slab_gap_eV": 3.792, "highest_filled_state_shares": {"O": 0.95, "Si": 0.03, "Hf": 0.0, "Nb": 0.0, "Y": 0.02}, "lowest_empty_state_shares": {"O": 0.41, "Si": 0.0, "Hf": 0.56, "Nb": 0.03, "Y": 0.0}, "threshold_shift_V": 0.22, "largest_force_left_eV_per_angstrom": 0.116, "dopants": {"Nb": {"effective_coordination_number": 4.32, "oxygen_bond_angstrom": 1.898, "share_of_its_oxygens_on_Si": 0.33, "share_of_its_oxygens_on_Hf": 0.44}, "Y": {"effective_coordination_number": 5.4, "oxygen_bond_angstrom": 2.269, "share_of_its_oxygens_on_Si": 0.54, "share_of_its_oxygens_on_Hf": 0.46}}, "Si_O_Si_bridges": 40, "oxygens_on_one_Si": 16, "O_O_bonds": 0}, "structure_from_the_learned_potentials": {"cell_angstrom": [10.5, 10.5, 29.0], "elements": "O O Si O O Si O O O O Si Si O Si O O Si Si Si O Si O O O Si Si O O O O Si Si O O O O Si O O O O O Si O Si Si O Si O O O O Si O O O O O O O O Si O Si Si Si O O Si O O O O O Hf O O O O O O Hf Hf Hf Hf O Hf Hf O O O O O O O Hf O Hf O O O O O O Hf O Hf Hf O O Hf O Hf O O O O O Hf Hf Hf O O Hf O O O Hf O O O Hf Hf O O Hf O O O O Hf Hf O O O O Nb O O O Y Nb O Y O Y O Y Y Y O O O O O O", "tags": "1001110011011110011100101001010001101000000101000011000101100111111101012112212121111221111122222121122112221122212211111111222211122122121122221111111111111111111111", "positions_angstrom": [[1.13, 5.535, 11.862], [4.109, 6.675, 7.32], [1.584, 4.051, 7.844], [9.369, 9.361, 12.035], [6.581, 5.951, 11.474], [1.381, 4.2, 11.028], [2.352, 7.379, 5.567], [8.678, 5.124, 7.461], [4.99, 4.029, 10.862], [8.704, 3.421, 9.54], [1.629, 8.667, 6.288], [7.677, 5.573, 12.632], [2.136, 8.255, 10.5], [1.423, 9.21, 9.34], [1.026, 8.905, 14.018], [1.655, 8.47, 7.914], [7.398, 9.168, 8.377], [3.774, 8.188, 10.75], [0.757, 10.324, 14.741], [1.225, 6.324, 15.923], [3.836, 0.393, 6.145], [2.869, 3.189, 7.376], [6.49, 5.684, 16.541], [0.127, 3.354, 7.679], [2.655, 5.69, 15.277], [7.943, 5.652, 6.097], [7.91, 9.407, 5.277], [10.395, 9.567, 9.598], [6.96, 10.434, 7.456], [4.358, 9.468, 9.898], [5.672, 6.67, 7.74], [6.789, 10.482, 5.836], [5.194, 10.15, 5.595], [2.127, 0.168, 9.42], [3.958, 9.468, 14.77], [5.534, 3.272, 6.502], [9.24, 8.857, 10.495], [0.074, 8.82, 5.8], [6.182, 8.06, 8.436], [6.534, 6.389, 6.409], [7.602, 4.289, 5.224], [2.514, 9.981, 5.893], [3.943, 3.288, 6.146], [4.092, 8.458, 12.316], [9.007, 8.393, 6.002], [4.325, 8.087, 13.872], [3.984, 0.674, 7.751], [2.973, 6.073, 6.314], [8.116, 2.613, 7.127], [3.692, 1.853, 5.392], [0.175, 3.108, 11.251], [1.708, 4.38, 9.438], [9.042, 3.619, 7.975], [3.614, 4.779, 5.492], [7.008, 1.477, 5.191], [4.365, 6.72, 10.36], [8.846, 6.849, 5.45], [2.617, 3.339, 11.641], [10.013, 0.814, 14.371], [8.65, 8.45, 7.601], [5.913, 5.393, 8.708], [3.724, 0.383, 9.322], [8.349, 1.938, 11.803], [9.056, 3.196, 11.121], [4.08, 2.767, 11.384], [5.483, 5.496, 10.347], [9.543, 7.304, 10.599], [8.478, 6.806, 13.34], [7.038, 2.917, 5.961], [7.832, 9.465, 9.895], [1.665, 5.462, 7.066], [4.206, 1.621, 10.231], [0.431, 6.053, 23.802], [6.682, 5.898, 19.384], [2.911, 4.305, 19.675], [8.071, 7.794, 21.794], [5.35, 0.798, 21.989], [0.826, 3.414, 16.872], [8.115, 2.542, 23.748], [3.973, 9.472, 20.173], [0.425, 2.553, 23.807], [5.302, 9.557, 18.59], [2.625, 7.855, 19.647], [10.492, 6.024, 17.598], [5.15, 6.21, 17.872], [0.424, 9.555, 23.809], [6.823, 4.293, 23.375], [7.892, 7.703, 19.554], [8.082, 9.601, 15.199], [4.005, 0.686, 18.235], [2.411, 4.307, 14.588], [3.873, 8.098, 18.013], [8.071, 4.291, 21.79], [8.115, 9.539, 23.754], [5.35, 4.298, 21.985], [1.573, 7.804, 23.38], [0.1, 0.801, 21.991], [2.606, 0.871, 19.701], [2.821, 7.81, 21.793], [4.429, 4.23, 18.259], [9.232, 9.571, 19.999], [8.071, 0.79, 21.795], [5.35, 7.802, 21.987], [9.21, 2.494, 20.159], [5.236, 2.379, 18.003], [0.098, 7.803, 21.993], [4.235, 2.549, 22.274], [6.821, 7.794, 23.378], [6.735, 9.538, 19.979], [6.737, 2.996, 16.685], [1.571, 0.803, 23.383], [8.12, 6.038, 23.748], [9.486, 2.548, 22.277], [6.747, 2.644, 19.441], [5.674, 2.547, 23.802], [2.866, 9.555, 23.753], [4.026, 2.472, 20.106], [1.546, 2.753, 19.777], [7.96, 4.36, 19.725], [0.076, 9.585, 18.398], [0.054, 2.567, 18.441], [7.071, 4.752, 13.963], [9.054, 5.725, 15.983], [7.852, 0.826, 19.648], [2.822, 4.301, 21.789], [2.871, 6.053, 23.744], [2.869, 2.556, 23.751], [9.488, 6.047, 22.276], [6.445, 7.99, 17.904], [9.234, 7.716, 17.997], [3.873, 6.169, 20.052], [9.484, 9.55, 22.28], [6.82, 0.793, 23.38], [6.536, 0.571, 17.902], [5.678, 6.047, 23.799], [4.238, 6.05, 22.271], [9.13, 6.101, 20.185], [0.1, 4.298, 21.991], [1.438, 5.465, 18.962], [1.235, 7.868, 18.09], [1.576, 4.301, 23.378], [4.234, 9.551, 22.278], [5.673, 9.546, 23.806], [2.821, 0.807, 21.796], [9.261, 4.325, 18.209], [5.763, 7.606, 14.295], [4.395, 1.003, 14.468], [3.682, 6.015, 16.482], [6.234, 0.8, 14.383], [1.155, 0.833, 18.286], [2.302, 8.322, 16.124], [7.744, 4.361, 15.689], [9.164, 0.906, 18.03], [7.584, 7.569, 15.42], [4.381, 1.966, 15.978], [7.928, 1.033, 16.134], [2.021, 0.915, 14.673], [0.814, 2.857, 14.838], [0.064, 7.282, 12.498], [8.248, 0.27, 13.093], [1.472, 9.54, 19.928], [0.613, 9.762, 16.323], [8.713, 4.562, 11.942], [8.972, 2.96, 15.327], [3.101, 7.012, 14.29], [4.389, 2.011, 12.825]]}, "structure_after_r2SCAN": {"cell_angstrom": [10.5, 10.5, 29.0], "elements": "O O Si O O Si O O O O Si Si O Si O O Si Si Si O Si O O O Si Si O O O O Si Si O O O O Si O O O O O Si O Si Si O Si O O O O Si O O O O O O O O Si O Si Si Si O O Si O O O O O Hf O O O O O O Hf Hf Hf Hf O Hf Hf O O O O O O O Hf O Hf O O O O O O Hf O Hf Hf O O Hf O Hf O O O O O Hf Hf Hf O O Hf O O O Hf O O O Hf Hf O O Hf O O O O Hf Hf O O O O Nb O O O Y Nb O Y O Y O Y Y Y O O O O O O", "tags": "1001110011011110011100101001010001101000000101000011000101100111111101012112212121111221111122222121122112221122212211111111222211122122121122221111111111111111111111", "positions_angstrom": [[1.161, 5.436, 11.883], [4.109, 6.675, 7.32], [1.584, 4.051, 7.844], [9.558, 9.316, 11.869], [6.57, 6.064, 11.351], [1.361, 4.124, 11.009], [2.352, 7.379, 5.567], [8.678, 5.124, 7.461], [4.908, 4.13, 10.842], [8.724, 3.4, 9.525], [1.629, 8.667, 6.288], [7.694, 5.685, 12.464], [2.153, 8.323, 10.498], [1.45, 9.263, 9.307], [1.19, 8.92, 13.663], [1.655, 8.47, 7.914], [7.398, 9.168, 8.377], [3.804, 8.245, 10.661], [0.856, 10.363, 14.319], [1.352, 6.311, 15.479], [3.836, 0.393, 6.145], [2.869, 3.189, 7.376], [6.703, 5.693, 16.323], [0.127, 3.354, 7.679], [2.801, 5.675, 14.884], [7.943, 5.652, 6.097], [7.91, 9.407, 5.277], [10.408, 9.626, 9.448], [6.96, 10.434, 7.456], [4.379, 9.497, 9.786], [5.672, 6.67, 7.74], [6.789, 10.482, 5.836], [5.194, 10.15, 5.595], [2.142, 0.222, 9.446], [4.04, 9.461, 14.599], [5.534, 3.272, 6.502], [9.334, 8.821, 10.344], [0.074, 8.82, 5.8], [6.182, 8.06, 8.436], [6.534, 6.389, 6.409], [7.602, 4.289, 5.224], [2.514, 9.981, 5.893], [3.943, 3.288, 6.146], [4.321, 8.596, 12.152], [9.007, 8.393, 6.002], [4.491, 8.123, 13.684], [3.984, 0.674, 7.751], [2.973, 6.073, 6.314], [8.116, 2.613, 7.127], [3.692, 1.853, 5.392], [0.13, 3.073, 11.348], [1.676, 4.357, 9.44], [9.042, 3.619, 7.975], [3.614, 4.779, 5.492], [7.008, 1.477, 5.191], [4.308, 6.75, 10.284], [8.846, 6.849, 5.45], [2.56, 3.178, 11.564], [10.105, 0.822, 13.934], [8.65, 8.45, 7.601], [5.913, 5.393, 8.708], [3.737, 0.42, 9.298], [8.249, 1.968, 11.741], [9.013, 3.205, 11.104], [4.089, 2.803, 11.282], [5.447, 5.556, 10.298], [9.665, 7.276, 10.402], [8.524, 6.917, 13.101], [7.038, 2.917, 5.961], [7.864, 9.44, 9.896], [1.665, 5.462, 7.066], [4.279, 1.676, 10.134], [0.531, 6.107, 23.288], [6.764, 5.994, 19.045], [3.006, 4.338, 19.166], [8.171, 7.848, 21.279], [5.451, 0.853, 21.474], [0.882, 3.389, 16.31], [8.216, 2.597, 23.234], [4.069, 9.52, 19.685], [0.526, 2.607, 23.293], [5.394, 9.611, 18.111], [2.715, 7.922, 19.157], [10.558, 6.058, 17.128], [5.234, 6.256, 17.474], [0.524, 9.61, 23.294], [6.923, 4.348, 22.861], [7.974, 7.759, 19.073], [8.225, 9.645, 14.858], [4.093, 0.711, 17.761], [2.62, 4.273, 14.226], [3.94, 8.163, 17.543], [8.171, 4.346, 21.276], [8.215, 9.593, 23.24], [5.45, 4.353, 21.471], [1.673, 7.858, 22.865], [0.201, 0.855, 21.477], [2.692, 0.913, 19.196], [2.921, 7.864, 21.278], [4.588, 4.279, 17.846], [9.323, 9.611, 19.516], [8.171, 0.845, 21.281], [5.45, 7.856, 21.473], [9.326, 2.57, 19.658], [5.331, 2.417, 17.581], [0.198, 7.858, 21.478], [4.335, 2.604, 21.76], [6.922, 7.848, 22.864], [6.821, 9.596, 19.509], [6.86, 3.015, 16.303], [1.671, 0.858, 22.868], [8.22, 6.092, 23.234], [9.586, 2.602, 21.762], [6.852, 2.693, 19.025], [5.774, 2.601, 23.288], [2.967, 9.609, 23.238], [4.132, 2.505, 19.607], [1.664, 2.784, 19.261], [8.03, 4.413, 19.22], [0.157, 9.642, 17.924], [0.164, 2.619, 17.918], [7.063, 4.858, 13.756], [9.223, 5.792, 15.527], [7.947, 0.888, 19.16], [2.922, 4.356, 21.275], [2.972, 6.108, 23.229], [2.969, 2.611, 23.237], [9.588, 6.102, 21.762], [6.53, 8.04, 17.456], [9.25, 7.784, 17.45], [3.941, 6.224, 19.545], [9.584, 9.605, 21.766], [6.92, 0.848, 22.865], [6.637, 0.63, 17.46], [5.778, 6.102, 23.285], [4.339, 6.105, 21.756], [9.275, 6.151, 19.639], [0.2, 4.353, 21.477], [1.506, 5.385, 18.41], [1.265, 7.858, 17.67], [1.676, 4.355, 22.863], [4.334, 9.605, 21.764], [5.773, 9.601, 23.292], [2.921, 0.862, 21.282], [9.272, 4.338, 17.65], [5.906, 7.648, 14.158], [4.429, 1.012, 14.226], [3.802, 6.004, 16.106], [6.252, 0.721, 14.14], [1.239, 0.876, 17.804], [2.35, 8.323, 15.706], [7.893, 4.391, 15.382], [9.265, 0.958, 17.563], [7.765, 7.631, 15.254], [4.436, 2.082, 15.651], [8.054, 1.111, 15.687], [2.132, 0.943, 14.233], [0.897, 2.915, 14.213], [0.153, 7.275, 12.342], [8.214, 0.124, 12.77], [1.567, 9.596, 19.434], [0.703, 9.807, 15.896], [8.707, 4.631, 11.805], [9.069, 3.014, 14.864], [3.259, 7.014, 13.927], [4.512, 2.087, 12.677]]}, "run_times": ["melt and quench of 2 cells with the learned potential PET-MAD, 64 runs (166 atoms): 2,129 to 5,341 s each on 4 vCPUs (AMD EPYC, Intel Xeon).", "r²SCAN relaxation, 128 runs (166 atoms): 112 to 781 s each on 16 vCPUs (AMD EPYC, Intel Xeon).", "HSE06 single point, 4 runs (166 atoms): 390 to 720 s each on 16 vCPUs (AMD EPYC, Intel Xeon)."]}